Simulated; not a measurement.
{"formula": "CuCrSbO6", "space_group": "P4_2nm", "property": "band gap and magnetic moments under pressure", "method": {"name": "r²SCAN+U (U = 1 eV on Cr), from cells of slightly less and more volume with the shape and atoms relaxed, at 0 K", "program": "dft", "known_error": "In our tests of r²SCAN on nine mostly stiff crystals without moments, the gap's dE/d ln V was on average 1.0 eV from the measured one and its dE/dP 7 meV per GPa, though a soft crystal's error per GPa can be many times that, and those tests say nothing of a magnet's slopes."}, "notes": ["The slopes leave out spin–orbit coupling, which can change them.", "The remaining notes are on the crystal's structure and ground state.", "r²SCAN binds monovalent Cu in oxides too weakly against divalent Cu and the metal, by about 0.1 eV for each Cu atom in our test against measurement. So it makes Cu₂O unstable against CuO and Cu, though the real one is stable.", "r²SCAN+U can choose the wrong magnetic order, or give one to a crystal that really has none."], "caution": "The crystal's structure or ground state is in some doubt; see the notes after the results.", "structure": {"cell": {"a": 4.512, "c": 9.05}, "sites": [["Cu", "2a", 0, 0, 0], ["Cr", "2a", 0, 0, 0.3329], ["Sb", "2a", 0, 0, 0.6655], ["O", "4c", 0.1919, 0.1919, 0.1708], ["O", "4c", 0.1937, 0.1937, 0.495], ["O", "4c", 0.2042, 0.2042, 0.8319]], "relaxed_in": "r²SCAN+U (U = 1 eV on Cr)", "starting_structure": "a calculated one from the Alexandria database"}, "values": {"gap_slope_with_pressure_meV_per_GPa": 9.4, "gap_slope_with_log_volume_eV": -2.01, "least_direct_gap_slope_with_log_volume_eV": -2.72, "log_moment_slope_with_log_volume": 0.67, "hydrostatic_bulk_modulus_GPa": 215}, "ground_state": {"method": "r²SCAN+U", "program": "dft", "energy_above_hull_meV_per_atom": 55, "band_gap_eV": 0.27, "band_gap_with_spin_orbit_eV": 0.27, "magnetic_order": "ferrimagnetic"}, "notes_on_the_results": {"notes": ["With 1% less and more volume (steps of 0.01 in ln V), and the shape and atoms relaxed, in the same magnetic order, the pressure changes by +2.20 and −2.09 GPa, which is a bulk modulus of 215 GPa. Each 1% of volume changes a by 0.39% and c by 0.22%.", "The r²SCAN+U gap changes by +20 meV when squeezed and by −20 meV when stretched, so dE/d ln V is −2.01 eV and dE/dP is 9.4 meV per GPa.", "The least direct gap changes by +27 meV when squeezed and by −27 meV when stretched, so its dE/d ln V is −2.72 eV and its dE/dP is 12.7 meV per GPa.", "The integral of the spin density's size, which is 0.47 μB per atom, changes by −0.66% when squeezed and by +0.68% when stretched, so d ln m/d ln V is 0.67.", "The remaining notes are on the crystal's structure and ground state.", "The crystal has moments on Cu, which has no U, and in our tests on such compounds so narrow a gap in r²SCAN+U was typically a seventh of HSE06's."]}, "run_times": {"this_property": ["r²SCAN+U relaxation in a fixed cell, 5 runs (18 atoms, 192 k-points, spin-polarised): from 17 s (2 steps) to 45 s (5 steps) on 16 vCPUs, summing to 2.4 min.", "r²SCAN+U single point with band energies, 3 runs (18 atoms, 192 k-points, bands at 75 k-points, spin-polarised): 17 to 25 s each on 16 vCPUs, summing to 63 s.", "Together these used 55 vCPU-minutes."]}}